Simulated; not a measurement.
{"formula": "MgSb2Se4", "space_group": "Cmc2_1", "property": "effective masses", "method": {"name": "r²SCAN+rVV10 without spin–orbit coupling or phonons, as the bare bands' conductivity masses, averaged over each edge's carriers at 300 K", "program": "The DFT code and BoltzTraP2 26.3.1", "known_error": "In our tests against HSE06 with spin–orbit coupling, r²SCAN's mean masses were 8% off for the electrons of 12 semiconductors and 13% off for the holes of nine, which were mostly too light."}, "notes": ["A carrier's mass is the harmonic mean over directions.", "The distance to the next band is the least at one k-point, among the states within 0.1 eV of the edge.", "Spin–orbit coupling on its heavy atoms can change the masses markedly.", "Coordinates of k are in the reciprocal axes of the conventional cell.", "The remaining notes are on the crystal's structure and ground state.", "The gap in r²SCAN+rVV10 is typically 20 to 30% too narrow, by our tests."], "values": {"electron_mass_mₑ": 0.35, "electron_masses_by_direction_mₑ": {"along a": 0.18, "along b": 0.65, "along c": 0.68}, "electron_density_of_states_mass_mₑ": 1.1, "effective_density_of_conduction_states_at_300_K_per_cm3": 3e+19, "conduction_bottom_at": "near k = (0, 0.52, 0.29)", "distance_to_the_next_conduction_band_eV": 0.0, "hole_mass_mₑ": 1.0, "hole_masses_by_direction_mₑ": {"along a": 0.77, "along b": 1.1, "along c": 1.2}, "hole_density_of_states_mass_mₑ": 1.4, "effective_density_of_valence_states_at_300_K_per_cm3": 4.4e+19, "valence_top_at": "near k = (0.11, 0, 0)", "distance_to_the_next_valence_band_eV": 0.11}, "structure": {"cell": {"a": 3.965, "b": 13.313, "c": 14.28}, "sites": [["Mg", "4a", 0, 0.1221, 0], ["Sb", "4a", 0, 0.1754, 0.377], ["Sb", "4a", 0, 0.4173, 0.1305], ["Se", "4a", 0, 0.0476, 0.1749], ["Se", "4a", 0, 0.1968, 0.8242], ["Se", "4a", 0, 0.2452, 0.5477], ["Se", "4a", 0, 0.4857, 0.9593]], "relaxed_in": "r²SCAN+rVV10", "starting_structure": "a calculated one, made by putting other elements into a structure from the Materials Project or the Crystallography Open Database and relaxing it with the learned potential PET-OMat"}, "ground_state": {"method": "r²SCAN+rVV10", "program": "dft", "energy_above_hull_meV_per_atom": 0, "magnetic_order": "none"}, "run_times": {"this_property": ["r²SCAN+rVV10 single point with band energies, 6 runs (14 atoms, 24 k-points): from 15 s (bands at 48 k-points) to 49 s (bands at 320 k-points) on 16 vCPUs (AMD EPYC), summing to 3.5 min.", "r²SCAN+rVV10 single point with band energies (14 atoms, 24 k-points, bands at 2 k-points): 19 s on 4 vCPUs (AMD EPYC).", "BoltzTraP2, band interpolation and Boltzmann transport (14 atoms, 5 bands, 722 irreducible k-points): 20 s on 4 vCPUs (AMD EPYC).", "Together these used 59 vCPU-minutes."]}}